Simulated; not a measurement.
{"formula": "WPt8Zn2", "space_group": "C2/m", "property": "orbital make-up of the electronic states", "method": {"name": "r²SCAN, with Löwdin's projections of the states", "program": "our DFT code", "known_error": "In our tests on 61 crystals, our DFT code and VASP agreed within 0.05 eV on a centre and 1 point on a share nine times in ten, but another choice of orbitals often changes a share by 10 to 60% of itself, and typically moves a centre by 0.1 eV, or by 0.3 for an early metal's d and 0.7 for a metal's p."}, "notes": ["Our DFT code projects the states on free atoms' orbitals, made orthogonal by Löwdin's method, and our own script averages over energy, so counts and shares are approximate.", "A shell's centre is the mean energy of the middle 80% of its filled states, over all its element's atoms, and its marks are the means around their 10% and 90% points. Its count includes its share of the bonds, so a formally empty shell has one too.", "In our tests against measurement (in arXiv:1505.05245 and arXiv:2007.11150), r²SCAN put the d states of Zn and Cd 1.6 to 3.2 eV too high.", "Energies are from the Fermi level, and states are counted down to −12 eV, or −17 for W 5d and Zn 3d. A shell may have gaps between its marks, so its centre is a mean and needn't be a level. Weight in a distant band can pull a mark far out, and the centre too.", "Densities of states are of both spins, and are converged to about 5%, except beside narrow peaks and in dips. Those at the Fermi level are averaged over about 0.1 eV, so beside a steep edge they take in its tail.", "The rest of the states lies in shells that aren't named, such as most elements' outer s, or in no orbital, as between the atoms. Most metals' empty p shells aren't projected on, so their neighbours' counts and shares take in part of that weight.", "These states are calculated without spin–orbit coupling, which would split Pt 5d and W 5d."], "values": {"filled_shells": {"W 5d": {"electrons_per_atom": 4.8, "centre_eV": -3.75, "lower_mark_eV": -6.5, "upper_mark_eV": -0.6}, "Pt 5d": {"electrons_per_atom": 9.0, "centre_eV": -3.58, "lower_mark_eV": -6.3, "upper_mark_eV": -1.0}, "Zn 3d": {"electrons_per_atom": 10.0, "centre_eV": -7.31, "lower_mark_eV": -7.7, "upper_mark_eV": -6.1}}, "states_at_the_fermi_level_per_eV_per_atom": 0.64, "mean_states_per_eV_per_atom_in_ranges_from_the_fermi_level": {"−1.5 to 0 eV": 0.83, "−0.3 to 0 eV": 0.82, "0 to 0.3 eV": 0.58, "0 to 1.5 eV": 0.49}, "shares_at_the_fermi_level_percent": {"Pt 5d": 73, "W 5d": 12, "the rest": 15}, "states_at_the_fermi_level_per_eV_per_atom_of_its_element": {"W 5d": 0.81, "Pt 5d": 0.64, "Zn 3d": 0.013}}, "structure": {"cell": {"a": 14.015, "b": 3.948, "c": 6.215, "beta": 106.76}, "sites": [["W", "2a", 0, 0, 0], ["Pt", "4i", 0.098, 0, 0.4483], ["Pt", "4i", 0.1815, 0, 0.9224], ["Pt", "4i", 0.3631, 0, 0.8186], ["Pt", "4i", 0.4553, 0, 0.2733], ["Zn", "4i", 0.2788, 0, 0.3634]], "relaxed_in": "r²SCAN", "starting_structure": "a calculated one from the Alexandria database"}, "ground_state": {"method": "r²SCAN", "program": "our DFT code", "energy_above_hull_meV_per_atom": 53, "magnetic_order": "none"}, "notes_on_the_results": {"notes": ["Within 1.5 eV of the Fermi level the density of states, per eV and atom and averaged over about 0.1 eV, is highest (1.05) at −1.30 eV. Within 1.5 eV of the Fermi level it is lowest (0.42) at +0.40 eV."]}, "run_times": {"this_property": ["Our DFT code, r²SCAN single point with density of states (11 atoms, 486 k-points, 3,179-point k-mesh for the density of states): 2.4 min on 16 vCPUs (Intel Xeon)."]}}